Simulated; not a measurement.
{"formula": "IrPtSb4", "space_group": "P2_1/c", "property": "relaxed structure and formation energy", "method": {"name": "r²SCAN", "program": "our DFT code", "known_error": "On compounds other than oxides and halides in our tests, it missed measured formation enthalpies by 0.06 eV per atom and volumes by 1.6% on average. Its competing phases and elements may have used any of our builds. Put on one zero, their energies agreed within 0.13 meV per atom in nine of ten, but about one magnetic run in fifty ended in another state."}, "notes": ["A learned potential took the relaxation's first steps, and DFT finished it. No distortion of lower symmetry was looked for, except any that an order of spins or orbitals brings, so the crystal may be unstable against one.", "The values with spin–orbit coupling rest on a further run, with no atom moved. All the others leave it out. In our tests on six compounds, our DFT code and VASP differed by 0.01 eV per atom on average in the coupling's effect on the formation energy.", "The hull is built from a list of measured and predicted phases of these elements, in the same method. Most of those were relaxed by a learned potential and then loosely by DFT, which in a few left the potential's cell as it was.", "In our tests the cohesive energies of 22 transition metals missed by 0.4 eV per atom on average, and a compound carries its elements' errors in proportion.", "The states at the Fermi level are averaged over about 0.1 eV.", "A label such as Sb1 counts that element's sites, in the structure's order.", "The formation energy is relative to fcc Ir, fcc Pt and rhombohedral Sb.", "Our list of phases has no other structure of this formula, so none was compared."], "structure": {"cell": {"a": 6.469, "b": 6.48, "c": 6.479, "beta": 90.68}, "sites": [["Ir", "2a", 0, 0, 0], ["Pt", "2d", 0.5, 0, 0.5], ["Sb", "4e", 0.1199, 0.1284, 0.6305], ["Sb", "4e", 0.3702, 0.6246, 0.6214]], "relaxed_in": "r²SCAN", "before_relaxation": {"source": "a calculated one from the Alexandria database", "space_group": "P2_1/c", "cell": {"a": 6.51, "b": 6.525, "c": 6.519, "beta": 91.24}, "sites": [["Ir", "2a", 0, 0, 0], ["Pt", "2d", 0.5, 0, 0.5], ["Sb", "4e", 0.1205, 0.1289, 0.6326], ["Sb", "4e", 0.3695, 0.6265, 0.6206]]}}, "values": {"formation_energy_eV_per_atom": -0.423, "energy_above_hull_meV_per_atom": 59, "cohesive_energy_eV_per_atom": 4.25, "band_gap_eV": 0.0, "states_at_fermi_level_per_eV_per_atom": 0.58, "unenhanced_sommerfeld_coefficient_mJ_per_K2_per_mol_of_atoms": 1.36, "density_g_per_cm3": 10.69, "volume_Å3_per_atom": 22.63, "magnetic_order": "none", "formation_energy_with_spin_orbit_eV_per_atom": -0.413, "band_gap_with_spin_orbit_eV": 0.0, "states_at_fermi_level_with_spin_orbit_per_eV_per_atom": 0.57, "dimensions_of_bonding": 3, "is_polar": false, "nearest_neighbours_Å": {"Ir–Sb": 2.64, "Pt–Sb": 2.69}, "neighbours": {"Ir": "6 Sb (2 at 2.64 and 4 at 2.66 Å) [octahedron, angles 85 to 95°]", "Pt": "6 Sb (2 at 2.69, 2 at 2.71 and 2 at 2.74 Å) [octahedron, angles 84 to 96°]", "Sb1": "2 Ir at 2.66 Å, 1 Pt at 2.74 Å and 1 Sb at 2.82 Å", "Sb2": "1 Ir at 2.64 Å, 2 Pt at 2.69 and 2.71 Å and 1 Sb at 2.82 Å"}, "lowest_mixture_of_other_formulas": [{"formula": "IrSb2", "space_group": "P2_1/c", "share_of_atoms": 0.5, "formation_energy_eV_per_atom": -0.434, "structure_is_from": "the Materials Project"}, {"formula": "PtSb2", "space_group": "Pa-3", "share_of_atoms": 0.5, "formation_energy_eV_per_atom": -0.53, "structure_is_from": "the Materials Project"}], "energy_above_that_mixture_meV_per_atom": 59}, "notes_on_the_results": {"notes": ["No lower state came from starting with parallel spins."]}, "run_times": {"relaxation_and_ground_state": ["The learned potential PET-MAD, first guess at the structure, which DFT may not use (12 atoms): 16 s on 4 vCPUs (AMD EPYC).", "Our DFT code, r²SCAN single point, 2 runs (12 atoms): 25 s (128 k-points, light settings) and 28 s (36 k-points, spin-polarised) on 4 vCPUs (Intel Xeon).", "Our DFT code, r²SCAN single point, 3 runs (12 atoms): from 8 s (128 k-points, spin-polarised, light settings) to 12 s (320 k-points) on 16 vCPUs (AMD EPYC), summing to 29 s.", "Our DFT code, r²SCAN relaxation (12 atoms, 128 k-points, 6 steps): 16 s on 16 vCPUs (AMD EPYC).", "Our DFT code, r²SCAN single point with band energies (12 atoms, 180 k-points, bands at 232 k-points): 27 s on 16 vCPUs (Intel Xeon).", "Our DFT code, r²SCAN single point with density of states (12 atoms, 90 k-points, 720-point k-mesh for the density of states): 10 s on 16 vCPUs (AMD EPYC).", "Our DFT code, r²SCAN+SOC single point with density of states (12 atoms, 90 k-points, 720-point k-mesh for the density of states): 40 s on 16 vCPUs (AMD EPYC).", "Together these used 37 vCPU-minutes."]}}